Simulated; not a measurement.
{"formula": "SrCd2Cl6", "space_group": "P-31m", "property": "effective masses", "method": {"name": "r²SCAN+rVV10 without spin–orbit coupling or phonons, as the bare bands' conductivity masses, averaged over each edge's carriers at 300 K", "program": "The DFT code and BoltzTraP2 26.3.1", "known_error": "We have no test on bands as narrow as its holes', whose masses depend strongly on the functional, and whose real carriers often hop as small polarons, while in our tests the electrons' masses of 12 semiconductors were 8% off HSE06's."}, "notes": ["A carrier's mass is the harmonic mean over directions.", "The distance to the next band is the least at one k-point, among the states within 0.1 eV of the edge.", "Coordinates of k are in the reciprocal axes of the conventional cell.", "The remaining notes are on the crystal's structure and ground state.", "The gap of a halide in r²SCAN+rVV10 is typically 25 to 35% too narrow, by our tests."], "structure": {"cell": {"a": 6.706, "c": 6.243}, "sites": [["Sr", "1a", 0, 0, 0], ["Cd", "2d", "1/3", "2/3", 0.5], ["Cl", "6k", 0.3565, 0, 0.2619]], "relaxed_in": "r²SCAN+rVV10", "starting_structure": "a calculated one from the Alexandria database"}, "values": {"electron_mass_mₑ": 0.43, "electron_masses_by_direction_mₑ": {"in the ab plane": 0.42, "along c": 0.44}, "electron_density_of_states_mass_mₑ": 0.42, "effective_density_of_conduction_states_at_300_K_per_cm3": 6.8e+18, "conduction_bottom_at": "Γ", "distance_to_the_next_conduction_band_eV": 1.05, "hole_mass_mₑ": 3.4, "hole_masses_by_direction_mₑ": {"in the ab plane": 2.9, "along c": 5.3}, "hole_density_of_states_mass_mₑ": 5.2, "effective_density_of_valence_states_at_300_K_per_cm3": 3e+20, "valence_top_at": "near k = (0.67, −0.33, 0.07)", "distance_to_the_next_valence_band_eV": 0.0}, "ground_state": {"method": "r²SCAN+rVV10", "program": "dft", "energy_above_hull_meV_per_atom": 26, "magnetic_order": "none"}, "run_times": {"this_property": ["r²SCAN+rVV10 single point with band energies, 2 runs (9 atoms, 4×4×4 k-mesh): 11 s (bands at 1 k-point) and 19 s (bands at 37 k-points) on 4 vCPUs (Intel Xeon).", "r²SCAN+rVV10 single point with band energies, 4 runs (9 atoms, 4×4×4 k-mesh): from 7 s (bands at 71 k-points) to 14 s (bands at 320 k-points) on 16 vCPUs (Intel Xeon), summing to 45 s.", "BoltzTraP2, band interpolation and Boltzmann transport (9 atoms, 7 bands, 264 irreducible k-points): 4 s on 4 vCPUs (AMD EPYC).", "Together these used 14 vCPU-minutes."]}}